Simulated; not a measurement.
{"formula": "SrCaN", "space_group": "P2_1/m", "property": "plasma frequency and Fermi velocity", "method": {"name": "r²SCAN+rVV10", "program": "The DFT code and BoltzTraP2 26.3.1", "known_error": "In our tests on 28 metals, its plasma frequencies missed the measured ones by 13% in the median and were mostly too high, most of all in the magnets Fe and FeSn, at 1.7 and 2.6 times the measured."}, "notes": ["BoltzTraP2 interpolated the bands from 931 irreducible k-points. The sums over the Fermi surface are at 300 K, without spin–orbit coupling. The plasma frequency is Drude's, unscreened. All electrons are taken to have one mean free path λ, which isn't calculated. Correlations that make electrons heavier are left out."], "values": {"plasma_frequency_eV": 2.66, "rms_fermi_velocity_1e5_m_per_s": 5.08, "resistivity_times_mean_free_path_1e-16_ohm_m2": 35.3, "lowest_plasma_frequency_eV": 0.92, "highest_plasma_frequency_eV": 3.22, "resistivity_times_mean_free_path_along_best_axis_1e-16_ohm_m2": 23.8, "resistivity_times_mean_free_path_along_worst_axis_1e-16_ohm_m2": 290}, "structure": {"cell": {"a": 6.412, "b": 3.695, "c": 7.203, "beta": 110.77}, "sites": [["Sr", "2e", 0.0004, 0.25, 0.293], ["Ca", "2e", 0.4881, 0.25, 0.6801], ["N", "2e", 0.7402, 0.25, 0.4982]], "relaxed_in": "r²SCAN+rVV10", "starting_structure": "a calculated one from the Alexandria database"}, "ground_state": {"method": "r²SCAN+rVV10", "program": "dft", "energy_above_hull_meV_per_atom": 10, "magnetic_order": "none"}, "notes_on_the_results": {"notes": ["The plasma frequency is 3.22 eV along b, 3.17 along a and 0.92 normal to the ab plane, with a root mean square of 2.66. On their own k-mesh, these sums have 0.28 states per eV and atom at the Fermi level.", "The resistivity times λ is 23.8 × 10⁻¹⁶ Ω m² along b, 25.3 along a and 290 normal to the ab plane, with a harmonic mean of 35.3."]}, "run_times": {"this_property": ["r²SCAN+rVV10 single point with band energies, 5 runs (6 atoms, 270 k-points): from 9 s (bands at 140 k-points) to 13 s (bands at 931 k-points) on 16 vCPUs (AMD EPYC), summing to 53 s.", "BoltzTraP2, band interpolation and Boltzmann transport, 3 runs (6 atoms, 2 bands): from 3 s (140 irreducible k-points) to 6 s (931 irreducible k-points) on 4 vCPUs (AMD EPYC), summing to 12 s.", "Together these used 15 vCPU-minutes."]}}